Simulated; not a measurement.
{"formula": "CrN", "space_group": "Immm", "property": "surface energy and band edges", "of": {"face": "(2 1 1)", "termination": "N, with Cr at 0.61 Å beneath it as cut"}, "method": {"name": "r²SCAN on a slab, with HSE06 for the band edges that are marked so", "program": "dft", "known_error": "Magnets with a gap are untested, and on ten faces of other crystals ionisation energies were on average 0.8 eV too low in r²SCAN and 0.4 eV off in HSE06, and up to 1.7 and 1.1 too low."}, "notes": ["The slab was started in the crystal's magnetic order, and no other was tried at the face.", "The band edges are the crystal's own, and leave out the face's states in the gap.", "The moments are sizes, for each element's outermost atoms, however deep those lie. Each is within a sphere whose radius is about 0.4 of its atom's shortest bond, so a change in that bond at the face changes the value by that alone.", "The cut isn't flat, but goes round some atoms.", "The cut breaks 34.9 Cr–N (2.06 to 2.08 Å) bonds per nm², besides 48.8 Cr–Cr (2.85 to 3.01 Å) contacts, for the two new faces together.", "The slab's atoms weren't shaken in DFT, so any distortion that orders the orbitals at the face may have been missed. In our tests with a U on six faces whose ions have a choice of orbitals, shaking lowered two surface energies, by 12 and 23%.", "The slab is bare and stoichiometric. A learned potential (PET-OMat) chose its cut and starting positions, from which r²SCAN relaxed it, with its middle held. A reconstruction may have been missed.", "The remaining notes are on the crystal's structure and ground state.", "r²SCAN can choose the wrong magnetic order, or give one to a crystal that really has none."], "caution": "Some of these results are doubtful; see the notes after them.", "structure": {"cell": {"a": 2.881, "b": 2.978, "c": 4.138}, "sites": [["Cr", "2a", 0, 0, 0], ["N", "2c", 0.5, 0.5, 0]], "relaxed_in": "r²SCAN", "starting_structure": "a calculated one from the Materials Project", "slab": {"atoms": 112, "thickness_A": 17.3, "surface_cell": {"a": 5.1, "b": 11.41, "gamma": 80.6}}}, "values": {"surface_energy_J_per_m2": 2.65, "ionisation_energy_eV": 4.86, "electron_affinity_eV": 4.58, "ionisation_energy_hse06_eV": 5.44, "electron_affinity_hse06_eV": 3.97, "gap_at_face_eV": 0.0, "filled_surface_states_above_valence_top_eV": 0.28, "tensile_surface_stress_averaged_over_directions_N_per_m": 1.8, "outer_atoms_move_out_from_slab_middle_A": {"N": -0.2}, "moment_within_spheres_of_topmost_atoms_μB": {"Cr": 1.88}, "their_moment_within_spheres_in_the_crystal_μB": {"Cr": 2.33}}, "ground_state": {"method": "r²SCAN", "program": "dft", "energy_above_hull_meV_per_atom": 0, "magnetic_order": "antiferromagnetic"}, "notes_on_the_results": {"notes": ["Relaxed in a learned potential, the crystal itself gains a little by distorting, which may have lowered this surface energy by up to 0.17 J/m².", "The remaining notes are on the crystal's structure and ground state.", "The crystal's structure is within 0.1 Å of space group Fm-3m.", "The crystal's relaxation began in space group Pmmn with 4 atoms in the primitive cell, and ended within 0.03 Å of the higher symmetry of space group Immm.", "In its magnetic order, a distortion shifts atoms by up to 0.08 Å, which is averaged out in the structure that is given.", "Calculated moments can open a gap as narrow as this crystal's in one that is really a metal, as r²SCAN's do in TaSe₂, though a real gap may also be wider."]}, "run_times": {"this_property": ["The learned potential PET-OMat, first guess at the structure, which DFT may not use (8 atoms): 9 s on 4 vCPUs (AMD EPYC).", "The learned potential PET-OMat, screening and relaxations of candidate slabs, 4 runs (at most 96 atoms): from 36 s to 3.5 min (both of those: 1 face) on 16 vCPUs, summing to 7.5 min.", "r²SCAN relaxation in a fixed cell, 8 runs (spin-polarised, cell with vacuum): from 41 s (72 atoms, 10 k-points, 8 steps) to 3.8 min (112 atoms, 10 k-points, 8 steps) on 16 vCPUs, summing to 14 min.", "r²SCAN single point, 13 runs (spin-polarised): from 20 s (8 atoms, 504 k-points) to 4.8 min (112 atoms, 18 k-points, cell with vacuum) on 16 vCPUs, summing to 19 min.", "r²SCAN single point, 2 runs (8 atoms, spin-polarised): 13 s (420 k-points) and 14 s (450 k-points) on 4 vCPUs (Intel Xeon).", "r²SCAN single point with band energies, 4 runs (spin-polarised, cell with vacuum): from 2.8 min (64 atoms, 30 k-points, bands at 27 k-points) to 7.1 min (112 atoms, 18 k-points, bands at 22 k-points) on 16 vCPUs (Intel Xeon), summing to 18 min.", "r²SCAN single point with band energies, 2 runs (8 atoms, bands at 1 k-point, spin-polarised): 4 s (108 k-points) and 6 s (256 k-points) on 4 vCPUs (AMD EPYC).", "HSE06 single point with band energies (8 atoms, 108 k-points, bands at 8 k-points, spin-polarised): 24 s on 16 vCPUs (Intel Xeon).", "HSE06 single point, 4 runs (spin-polarised, cell with vacuum): from 3.9 min (40 atoms, 12 k-points) to 19 min (72 atoms, 8 k-points) on 16 vCPUs (Intel Xeon), summing to 34 min.", "Together these used 25 vCPU-hours.", "These runs were for 4 cuts of its faces together."]}}